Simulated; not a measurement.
{"formula": "Ti4MnIr5", "space_group": "P4/mmm", "property": "orbital make-up of the electronic states", "method": {"name": "r²SCAN, with Löwdin's projections of the states", "program": "our DFT code", "known_error": "In our tests on 61 crystals, our DFT code and VASP agreed within 0.05 eV on a centre and 1 point on a share nine times in ten, but another choice of orbitals often changes a share by 10 to 60% of itself, and typically moves a centre by 0.1 eV, or by 0.3 for an early metal's d and 0.7 for a metal's p."}, "notes": ["Our DFT code projects the states on free atoms' orbitals, made orthogonal by Löwdin's method, and our own script averages over energy, so counts and shares are approximate.", "A shell's centre is the mean energy of the middle 80% of its filled states, over all its element's atoms, and its marks are the means around their 10% and 90% points. Its count includes its share of the bonds, so a formally empty shell has one too.", "Energies are from the Fermi level, and states are counted down to −12 eV, or −17 for Ti 3d. A shell may have gaps between its marks, so its centre is a mean and needn't be a level. Weight in a distant band can pull a mark far out, and the centre too.", "Densities of states are of both spins, and are converged to about 5%, except beside narrow peaks and in dips. Those at the Fermi level are averaged over about 0.1 eV, so beside a steep edge they take in its tail.", "The rest of the states lies in shells that aren't named, such as most elements' outer s, or in no orbital, as between the atoms. Most metals' empty p shells aren't projected on, so their neighbours' counts and shares take in part of that weight.", "These states are calculated without spin–orbit coupling, which would split Ir 5d.", "The remaining notes are on the crystal's structure and ground state.", "r²SCAN can give a metal moments that are too large, or that the real one lacks, and can choose the wrong order."], "caution": "The crystal's structure or ground state is in some doubt; see the notes after the results.", "structure": {"cell": {"a": 3.167, "c": 14.768}, "sites": [["Ti", "2g", 0, 0, 0.1965], ["Ti", "2g", 0, 0, 0.3999], ["Mn", "1a", 0, 0, 0], ["Ir", "1d", 0.5, 0.5, 0.5], ["Ir", "2h", 0.5, 0.5, 0.1024], ["Ir", "2h", 0.5, 0.5, 0.3008]], "relaxed_in": "r²SCAN", "starting_structure": "a calculated one from the Alexandria database"}, "values": {"filled_shells": {"Ti 3d": {"electrons_per_atom": 2.8, "centre_eV": -3.33, "lower_mark_eV": -5.7, "upper_mark_eV": -0.6}, "Mn 3d": {"electrons_per_atom": 5.5, "centre_eV": -3.23, "lower_mark_eV": -5.4, "upper_mark_eV": -1.5}, "Ir 5d": {"electrons_per_atom": 8.0, "centre_eV": -3.84, "lower_mark_eV": -5.6, "upper_mark_eV": -1.8}}, "states_at_the_fermi_level_per_eV_per_atom": 0.74, "mean_states_per_eV_per_atom_in_ranges_from_the_fermi_level": {"−1.5 to 0 eV": 0.42, "−0.3 to 0 eV": 0.66, "0 to 0.3 eV": 1.05, "0 to 1.5 eV": 1.48}, "shares_at_the_fermi_level_percent": {"Ti 3d": 51, "Ir 5d": 35, "Mn 3d": 2, "the rest": 12}, "states_at_the_fermi_level_per_eV_per_atom_of_its_element": {"Ti 3d": 0.95, "Mn 3d": 0.16, "Ir 5d": 0.52}}, "ground_state": {"method": "r²SCAN", "program": "our DFT code", "energy_above_hull_meV_per_atom": 55, "magnetic_order": "ferromagnetic", "kind_of_order_is_decided_in_this_method": false}, "notes_on_the_results": {"notes": ["Within 1.5 eV of the Fermi level the density of states, per eV and atom and averaged over about 0.1 eV, is highest (1.84) at +1.35 eV. Within 1.5 eV of the Fermi level it is lowest (0.22) at −0.85 eV.", "The remaining notes are on the crystal's structure and ground state.", "The magnetic order is undecided, since the lowest states are too close to rank with confidence."]}, "run_times": {"this_property": ["Our DFT code, r²SCAN single point with density of states, 2 runs (10 atoms, 2,205-point k-mesh for the density of states, spin-polarised): 34 s (363 k-points) and 72 s (1,156 k-points) on 16 vCPUs (AMD EPYC)."]}}